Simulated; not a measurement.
{"formula": "MgAgZnAl2", "space_group": "I4mm", "property": "orbital make-up of the electronic states", "method": {"name": "r²SCAN, with Löwdin's projections of the states", "program": "our DFT code", "known_error": "In our tests on 61 crystals, our DFT code and VASP agreed within 0.05 eV on a centre and 1 point on a share nine times in ten, but another choice of orbitals often changes a share by 10 to 60% of itself, and typically moves a centre by 0.1 eV, or by 0.3 for an early metal's d and 0.7 for a metal's p."}, "notes": ["Our DFT code projects the states on free atoms' orbitals, made orthogonal by Löwdin's method, and our own script averages over energy, so counts and shares are approximate.", "A shell's centre is the mean energy of the middle 80% of its filled states, over all its element's atoms, and its marks are the means around their 10% and 90% points. Its count includes its share of the bonds, so a formally empty shell has one too.", "In our tests against measurement (in arXiv:1505.05245 and arXiv:2007.11150), r²SCAN put the d states of Zn and Cd 1.6 to 3.2 eV too high.", "Energies are from the Fermi level, and states are counted down to −12 eV, or −17 for Zn 3d and Al 3p. A shell may have gaps between its marks, so its centre is a mean and needn't be a level. Weight in a distant band can pull a mark far out, and the centre too.", "Densities of states are of both spins, and are converged to about 5%, except beside narrow peaks and in dips. Those at the Fermi level are averaged over about 0.1 eV, so beside a steep edge they take in its tail."], "caution": "Some of these results are doubtful; see the notes after them.", "values": {"filled_shells": {"Ag 4d": {"electrons_per_atom": 9.8, "centre_eV": -5.64, "lower_mark_eV": -6.3, "upper_mark_eV": -4.7}, "Zn 3d": {"electrons_per_atom": 9.9, "centre_eV": -7.65, "lower_mark_eV": -7.8, "upper_mark_eV": -7.3}, "Al 3p": {"electrons_per_atom": 2.6, "centre_eV": -3.56, "lower_mark_eV": -7.8, "upper_mark_eV": -0.5}}, "states_at_the_fermi_level_per_eV_per_atom": 0.39, "mean_states_per_eV_per_atom_in_ranges_from_the_fermi_level": {"−1.5 to 0 eV": 0.38, "−0.3 to 0 eV": 0.4, "0 to 0.3 eV": 0.33, "0 to 1.5 eV": 0.25}, "shares_at_the_fermi_level_percent": {"Al 3p": 55, "Ag 4d": 3, "Zn 3d": 1, "the rest": 41}, "states_at_the_fermi_level_per_eV_per_atom_of_its_element": {"Ag 4d": 0.063, "Zn 3d": 0.015, "Al 3p": 0.54}}, "structure": {"cell": {"a": 3.845, "c": 12.273}, "sites": [["Mg", "2a", 0, 0, 0], ["Ag", "2a", 0, 0, 0.3931], ["Zn", "2a", 0, 0, 0.5998], ["Al", "4b", 0, 0.5, 0.2417]], "relaxed_in": "r²SCAN", "starting_structure": "a calculated one from the Alexandria database"}, "ground_state": {"method": "r²SCAN", "program": "our DFT code", "energy_above_hull_meV_per_atom": 116, "magnetic_order": "none"}, "notes_on_the_results": {"notes": ["Within 1.5 eV of the Fermi level the density of states, per eV and atom and averaged over about 0.1 eV, is highest (0.43) at −0.50 eV. Within 1.5 eV of the Fermi level it is lowest (0.22) at +0.75 eV.", "The rest of the states lies in shells that aren't named, such as most elements' outer s, or in no orbital, as between the atoms. At the Fermi level it is so large that the named shells are a poor description. Most metals' empty p shells aren't projected on, so their neighbours' counts and shares take in part of that weight."]}, "run_times": {"this_property": ["Our DFT code, r²SCAN single point with density of states (5 atoms, 10×10×10 k-mesh, 18×18×18 k-mesh for the density of states): 17 s on 16 vCPUs (Intel Xeon)."]}}